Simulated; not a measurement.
{"formula": "C8H12CuN4O6V2", "space_group": "P2_1/c", "property": "electric field gradients and quadrupole couplings", "method": {"name": "r²SCAN+rVV10", "program": "dft", "known_error": "In our tests on 74 crystals, none a known magnet or with a U, 83 quadrupole couplings lay typically 10% from the measured ones, but small ones can be far off, and in four salts with nearly degenerate d orbitals Fe's Mössbauer splittings were mostly 1.6 to 3 times too large."}, "notes": ["The gradients are for atoms at rest. Vzz is the tensor's principal value of largest size. A coupling is the size of eQVzz/h, for the isotope's tabulated quadrupole moment Q (Stone, IAEA, INDC(NDS)-0833, 2021). A site's number counts its element's sites in the structure's order.", "The gradients are those of the magnetic state, whose order, uneven filling of the orbitals or slight distortion can give a site a gradient or an asymmetry that the structure's symmetry forbids. Where it makes a site's atoms differ, the largest is given. An NQR line leaves out the hyperfine field of that order, which would split it.", "Our tests had no ²H, and no ¹⁴N in a molecule. Where water or a CH₃, NH₃ or NH₄ group turns, a measured coupling is an average, and can be far smaller.", "The remaining notes are on the crystal's structure and ground state.", "r²SCAN binds monovalent Cu in oxides too weakly against divalent Cu and the metal, by about 0.1 eV for each Cu atom in our test against measurement. So it makes Cu₂O unstable against CuO and Cu, though the real one is stable.", "Without a U, the gap in r²SCAN+rVV10 of a compound with moments on an open d shell can be several times too narrow.", "r²SCAN+rVV10 can choose the wrong magnetic order, or give one to a crystal that really has none."], "caution": "The crystal's structure or ground state is in some doubt; see the notes after the results.", "values": {"sites": {"Cu": {"Vzz_1e21_V_per_m2": -6.22, "asymmetry": 0.6, "Vzz_axis": "at 87° to its shortest bond (to O)", "isotope": "63Cu", "quadrupole_coupling_size_MHz": 33.1, "highest_NQR_line_MHz": 17.5}, "V": {"Vzz_1e21_V_per_m2": -3.17, "asymmetry": 0.2, "isotope": "51V", "quadrupole_coupling_size_MHz": 3.99, "highest_NQR_line_MHz": 0.851}, "C1": {"Vzz_1e21_V_per_m2": -2.22, "asymmetry": 0.08}, "C2": {"Vzz_1e21_V_per_m2": -1.9, "asymmetry": 0.15}, "C3": {"Vzz_1e21_V_per_m2": -2.31, "asymmetry": 0.58}, "C4": {"Vzz_1e21_V_per_m2": 3.92, "asymmetry": 0.05}, "O1": {"Vzz_1e21_V_per_m2": 3.54, "asymmetry": 0.5, "isotope": "17O", "quadrupole_coupling_size_MHz": 2.19, "highest_NQR_line_MHz": 0.629}, "O2": {"Vzz_1e21_V_per_m2": 3.54, "asymmetry": 0.65, "isotope": "17O", "quadrupole_coupling_size_MHz": 2.19, "highest_NQR_line_MHz": 0.614}, "O3": {"Vzz_1e21_V_per_m2": -1.65, "asymmetry": 0.61, "isotope": "17O", "quadrupole_coupling_size_MHz": 1.02, "highest_NQR_line_MHz": 0.288}, "N1": {"Vzz_1e21_V_per_m2": -3.94, "asymmetry": 0.69, "isotope": "14N", "quadrupole_coupling_size_MHz": 1.95, "highest_NQR_line_MHz": 1.8}, "N2": {"Vzz_1e21_V_per_m2": -4.39, "asymmetry": 0.15, "isotope": "14N", "quadrupole_coupling_size_MHz": 2.17, "highest_NQR_line_MHz": 1.71}, "H1": {"Vzz_1e21_V_per_m2": 2.98, "asymmetry": 0.06, "isotope": "2H", "quadrupole_coupling_size_MHz": 0.206, "highest_NQR_line_MHz": 0.158}, "H2": {"Vzz_1e21_V_per_m2": 2.88, "asymmetry": 0.1, "isotope": "2H", "quadrupole_coupling_size_MHz": 0.199, "highest_NQR_line_MHz": 0.154}, "H3": {"Vzz_1e21_V_per_m2": 3.0, "asymmetry": 0.08, "isotope": "2H", "quadrupole_coupling_size_MHz": 0.207, "highest_NQR_line_MHz": 0.16}, "H4": {"Vzz_1e21_V_per_m2": 2.67, "asymmetry": 0.09, "isotope": "2H", "quadrupole_coupling_size_MHz": 0.185, "highest_NQR_line_MHz": 0.143}, "H5": {"Vzz_1e21_V_per_m2": 2.67, "asymmetry": 0.06, "isotope": "2H", "quadrupole_coupling_size_MHz": 0.185, "highest_NQR_line_MHz": 0.141}, "H6": {"Vzz_1e21_V_per_m2": 2.72, "asymmetry": 0.09, "isotope": "2H", "quadrupole_coupling_size_MHz": 0.188, "highest_NQR_line_MHz": 0.145}}}, "structure": {"cell": {"a": 7.568, "b": 5.28, "c": 16.891, "beta": 101.69}, "sites": [["Cu", "2a", 0, 0, 0], ["V", "4e", 0.0605, 0.0145, 0.8076], ["C", "4e", 0.2104, 0.5386, 0.9705], ["C", "4e", 0.2675, 0.6588, 0.0959], ["C", "4e", 0.3217, 0.139, 0.5136], ["C", "4e", 0.4701, 0.1824, 0.6613], ["O", "4e", 0.0306, 0.0631, 0.1131], ["O", "4e", 0.0911, 0.7318, 0.7528], ["O", "4e", 0.2546, 0.1481, 0.8368], ["N", "4e", 0.177, 0.7237, 0.0228], ["N", "4e", 0.356, 0.0593, 0.5925], ["H", "4e", 0.1523, 0.543, 0.907], ["H", "4e", 0.2673, 0.76, 0.1512], ["H", "4e", 0.3803, 0.1916, 0.9944], ["H", "4e", 0.3989, 0.1906, 0.7114], ["H", "4e", 0.4042, 0.577, 0.8207], ["H", "4e", 0.4987, 0.6268, 0.3558]], "relaxed_in": "r²SCAN+rVV10", "starting_structure": "a measured one from the Crystallography Open Database"}, "ground_state": {"method": "r²SCAN+rVV10", "program": "dft", "energy_above_hull_meV_per_atom": 178, "magnetic_order": "ferromagnetic", "kind_of_order_is_decided_in_this_method": false}, "notes_on_the_results": {"notes": ["By Löwdin's projections, Cu's d orbitals hold 9.28 electrons, and dxy + dx²−y² − (dxz + dyz)/2 − dz² is −0.58, with z along the axis of Vzz. These counts move charge from anions to cations, so they compare only between sites with like neighbours, and to about 0.03 electron. A positive imbalance makes Vzz more positive, but uneven p orbitals, which aren't counted, often outweigh it.", "The remaining notes are on the crystal's structure and ground state.", "The magnetic order is undecided, since the lowest states are too close to rank with confidence."]}, "run_times": {"this_property": ["r²SCAN+rVV10 single point with electric field gradients (66 atoms, 70 k-points, spin-polarised): 92 s on 16 vCPUs (AMD EPYC).", "r²SCAN+rVV10 single point (66 atoms, 70 k-points, spin-polarised): 2.2 min on 16 vCPUs (AMD EPYC).", "Together these used 61 vCPU-minutes."]}}